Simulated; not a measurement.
{"formula": "RbZnBe3F9", "space_group": "P-6c2", "property": "dielectric response", "method": {"name": "r²SCAN perturbation theory, at 0 K", "program": "dft", "known_error": "In our tests against measurements, in r²SCAN, electronic permittivities of main-group and closed-shell compounds were typically 4% too high (65 crystals), and static ones under 20 were 4% off (85, mostly measured at room temperature)."}, "notes": ["The indices and the reflectance, at normal incidence, hold well below the gap and above the vibrations, and the polarisability is by Clausius and Mossotti's relation. A single permittivity is a mean over directions, and the single index and the reflectance follow from the mean electronic permittivity. The principal indices are listed lowest first, and the birefringence is their spread.", "Tensors have x along a and y in the plane of a and b, and a Born tensor is that of the atom at its site's listed position, with a row for each direction of the field. An element's sites are numbered in the structure's order.", "The listed frequencies are harmonic, at Γ and transverse, with each degenerate set given once. Stability away from Γ wasn't calculated.", "The static permittivity is for a cell that keeps its shape, so it leaves out any part from a piezoelectric strain.", "The remaining notes are on the crystal's structure and ground state.", "The gap of a halide in r²SCAN is typically 25 to 35% too narrow, by our tests."], "values": {"static_permittivity": 4.56, "electronic_permittivity": 1.88, "ionic_permittivity": 2.68, "refractive_index": 1.37, "principal_refractive_indices": [1.367, 1.374, 1.374], "birefringence": 0.007, "reflectance_below_the_gap": 0.025, "electronic_polarisability_Å3_per_formula_unit": 10.1, "static_permittivity_tensor": [[4.29, 0, 0], [0, 4.29, 0], [0, 0, 5.1]], "electronic_permittivity_tensor": [[1.89, 0, 0], [0, 1.89, 0], [0, 0, 1.87]], "born_charges_e": [{"site": "Rb", "mean": 1.22, "tensor": [[1.29, 0, 0], [0, 1.29, 0], [0, 0, 1.08]]}, {"site": "Zn", "mean": 2.19, "tensor": [[2.14, 0, 0], [0, 2.14, 0], [0, 0, 2.28]]}, {"site": "Be", "mean": 1.85, "tensor": [[1.72, 0.01, 0], [0.12, 1.97, 0], [0, 0, 1.86]]}, {"site": "F1", "mean": -0.97, "tensor": [[-0.82, 0.19, 0], [0.15, -1.45, 0], [0, 0, -0.64]]}, {"site": "F2", "mean": -1.01, "tensor": [[-0.91, -0.12, 0.35], [-0.14, -0.94, 0.17], [0.35, 0.15, -1.17]]}], "infrared_active_frequencies_cm-1": [55, 85, 101, 111, 177, 188, 204, 227, 264, 270, 285, 348, 375, 431, 591, 603, 734, 744, 823, 833, 860], "permittivity_that_each_adds": [0.42, 0.03, 0.37, 0.14, 0.17, 0.4, 0.01, 0.15, 0.0, 0.03, 0.2, 0.07, 0.0, 0.01, 0.04, 0.03, 0.05, 0.35, 0.03, 0.01, 0.19], "other_optical_frequencies_cm-1": [53, 55, 72, 103, 118, 138, 139, 144, 168, 168, 187, 201, 258, 262, 262, 279, 280, 369, 406, 407, 410, 416, 421, 457, 507, 519, 673, 673, 837, 859, 879, 898, 993], "highest_polar_longitudinal_frequency_cm-1": 984}, "structure": {"cell": {"a": 6.675, "c": 9.674}, "sites": [["Rb", "2a", 0, 0, 0], ["Zn", "2c", "1/3", "2/3", 0], ["Be", "6k", 0.4561, 0.0559, 0.25], ["F", "6k", 0.4249, 0.2766, 0.25], ["F", "12l", 0.0817, 0.4213, 0.1192]], "relaxed_in": "r²SCAN", "starting_structure": "a calculated one from the Materials Project"}, "ground_state": {"method": "r²SCAN", "program": "dft", "energy_above_hull_meV_per_atom": 0, "magnetic_order": "none"}, "notes_on_the_results": {"notes": ["Of the 2.68 that the ions add to the mean permittivity, 0.42 comes from the vibration at 55 cm⁻¹ (kinetic energy 71% Rb, 17% F and 10% Zn), 0.40 from that at 188 cm⁻¹ (54% Zn and 44% F) and 0.37 from that at 101 cm⁻¹ (65% Rb and 25% F). The polar vibrations' mean frequency, weighted by what each adds and taken over inverse squares, is 111 cm⁻¹.", "The lowest optical vibration's kinetic energy is 85% Rb, and the highest one's 77% Be and 23% F."]}, "run_times": {"this_property": ["r²SCAN DFPT Γ-point phonons, permittivity and Born charges with their ground state (28 atoms, 48 k-points, further k-points of its own for the field's response): 1.8 min on 16 vCPUs (Intel Xeon)."]}}